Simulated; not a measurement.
{"series": "Core levels after a step on several surfaces: first HfCl₄ binds at X–H and loses Cl as HCl; then NH₃ replaces the grafted group's Cl with NH₂, releasing HCl (three times); and in this step the grafted group loses NH₂ as NH₃ to another X–H", "what_changes": "the surface", "about": "These values are gathered from the members' own records, and the series may have further members that aren't given here. A pair of members is compared in the methods that have both. The methods disagree on it if two put it in opposite orders, each by more than any stated margin, and it's otherwise too close to tell if one is within that margin. Signs are counted likewise. A percentage is null where the mean size is within the margin. Agreement between methods doesn't show that they're right.", "quantities": [{"quantity": "Hf 4f7/2 binding energy from the clean face's vacuum level, in eV", "methods_and_checks": ["Plane-wave PAW DFT in VASP 6.6.1, as the difference of total energies with and without a core hole, corrected on a surface for the hole's periodic images. Each functional takes the same structure, which r²SCAN+rVV10 in our DFT code relaxed, mostly from a learned potential's proposal. Each element's binding energies are tied to one measured line, so the functionals' agreement on their size shows little, and it's their changes between members that test them. The runs have a frozen core, and on our test molecules r²SCAN's 2p shifts of Al, Si, P and S were on average 6 to 7% larger than all-electron PySCF's, by up to 0.6 eV, and some metals' were off by as large a share or more. A small shift whose initial- and final-state parts nearly cancel can be off by a larger one. A member with unlike atoms of an element gives the sort that its note names. Unless the quantity names an element, that atom can be of another element from one member to the next, as the one that binds comes first. Outside metals each face has its own zero, its vacuum level, so a change of binding energy between faces includes that of their potentials, and spectra wouldn't show it as it stands. Members can differ in their site and coverage, and their own records have the known errors."], "members": [{"member": "AlN(10-10), with one NH₂ on each top Al and one H on each top N", "note": "4f7/2 of Hf in H4HfN2, bonded to 2 N, and to 3 N of the surface; its sort is unchecked against measurements", "r²SCAN": 20.13, "HSE06": 20.05, "PBEsol": 19.78}, {"member": "β-Si₃N₄(0001) with 6.0 NH₂ and 6.0 NH per nm²", "note": "4f7/2 of Hf in H4HfN2, bonded to 2 N, and to 4 N of the surface; its sort is unchecked against measurements", "r²SCAN": 19.41, "HSE06": 19.35, "PBEsol": 19.07}], "agreement": {"margin": 0.1, "all methods": {"on_each_member's_sign": {"agree": 2, "disagree": 0}, "on_each_pair's_order": {"agree": 1, "disagree": 0}}, "HSE06 against r²SCAN": {"on_each_member's_sign": {"agree": 2, "disagree": 0}, "on_each_pair's_order": {"agree": 1, "disagree": 0}, "mean_difference": -0.07, "mean_absolute_difference_as_percent_of_the_mean_size": 0.4, "mean_absolute_difference_in_changes_between_members_as_percent_of_their_mean_size": 2.8}, "PBEsol against r²SCAN": {"on_each_member's_sign": {"agree": 2, "disagree": 0}, "on_each_pair's_order": {"agree": 1, "disagree": 0}, "mean_difference": -0.345, "mean_absolute_difference_as_percent_of_the_mean_size": 1.7, "mean_absolute_difference_in_changes_between_members_as_percent_of_their_mean_size": 1.4}}}, {"quantity": "N 1s binding energy from the clean face's vacuum level, in eV", "methods_and_checks": ["Plane-wave PAW DFT in VASP 6.6.1, as the difference of total energies with and without a core hole, corrected on a surface for the hole's periodic images. Each functional takes the same structure, which r²SCAN+rVV10 in our DFT code relaxed, mostly from a learned potential's proposal. Each element's binding energies are tied to one measured line, so the functionals' agreement on their size shows little, and it's their changes between members that test them. The runs have a frozen core, and on our test molecules r²SCAN's 2p shifts of Al, Si, P and S were on average 6 to 7% larger than all-electron PySCF's, by up to 0.6 eV, and some metals' were off by as large a share or more. A small shift whose initial- and final-state parts nearly cancel can be off by a larger one. A member with unlike atoms of an element gives the sort that its note names. Unless the quantity names an element, that atom can be of another element from one member to the next, as the one that binds comes first. Outside metals each face has its own zero, its vacuum level, so a change of binding energy between faces includes that of their potentials, and spectra wouldn't show it as it stands. Members can differ in their site and coverage, and their own records have the known errors."], "members": [{"member": "AlN(10-10), with one NH₂ on each top Al and one H on each top N", "note": "1s of N in H4HfN2, bonded to 2 H and Hf; its sort is unchecked against measurements", "r²SCAN": 402.22, "HSE06": 402.23, "PBEsol": 402.22}, {"member": "β-Si₃N₄(0001) with 6.0 NH₂ and 6.0 NH per nm²", "note": "1s of N in H4HfN2, bonded to 2 H and Hf; its sort is unchecked against measurements", "r²SCAN": 401.39, "HSE06": 401.39, "PBEsol": 401.45}], "agreement": {"margin": 0.1, "all methods": {"on_each_member's_sign": {"agree": 2, "disagree": 0}, "on_each_pair's_order": {"agree": 1, "disagree": 0}}, "HSE06 against r²SCAN": {"on_each_member's_sign": {"agree": 2, "disagree": 0}, "on_each_pair's_order": {"agree": 1, "disagree": 0}, "mean_difference": 0.005, "mean_absolute_difference_as_percent_of_the_mean_size": 0.0, "mean_absolute_difference_in_changes_between_members_as_percent_of_their_mean_size": 1.2}, "PBEsol against r²SCAN": {"on_each_member's_sign": {"agree": 2, "disagree": 0}, "on_each_pair's_order": {"agree": 1, "disagree": 0}, "mean_difference": 0.03, "mean_absolute_difference_as_percent_of_the_mean_size": 0.0, "mean_absolute_difference_in_changes_between_members_as_percent_of_their_mean_size": 7.2}}}, {"quantity": "shift from the substrate's own line, of a surface atom that the species has changed, in eV", "methods_and_checks": ["Plane-wave PAW DFT in VASP 6.6.1, as the difference of total energies with and without a core hole, corrected on a surface for the hole's periodic images. Each functional takes the same structure, which r²SCAN+rVV10 in our DFT code relaxed, mostly from a learned potential's proposal. Each element's binding energies are tied to one measured line, so the functionals' agreement on their size shows little, and it's their changes between members that test them. The runs have a frozen core, and on our test molecules r²SCAN's 2p shifts of Al, Si, P and S were on average 6 to 7% larger than all-electron PySCF's, by up to 0.6 eV, and some metals' were off by as large a share or more. A small shift whose initial- and final-state parts nearly cancel can be off by a larger one. A member with unlike atoms of an element gives the sort that its note names. Unless the quantity names an element, that atom can be of another element from one member to the next, as the one that binds comes first. Outside metals each face has its own zero, its vacuum level, so a change of binding energy between faces includes that of their potentials, and spectra wouldn't show it as it stands. Members can differ in their site and coverage, and their own records have the known errors."], "members": [{"member": "AlN(10-10), with one NH₂ on each top Al and one H on each top N", "note": "1s of surface N bonded to H and Al, and to Hf of the species; its sort is unchecked against measurements", "r²SCAN": -0.16, "HSE06": -0.21, "PBEsol": -0.11}, {"member": "β-Si₃N₄(0001) with 6.0 NH₂ and 6.0 NH per nm²", "note": "1s of surface N bonded to H and Si, and to Hf of the species; its sort is unchecked against measurements", "r²SCAN": 0.24, "HSE06": 0.24, "PBEsol": 0.24}], "agreement": {"margin": 0.1, "all methods": {"on_each_member's_sign": {"agree": 2, "disagree": 0}, "on_each_pair's_order": {"agree": 1, "disagree": 0}}, "HSE06 against r²SCAN": {"on_each_member's_sign": {"agree": 2, "disagree": 0}, "on_each_pair's_order": {"agree": 1, "disagree": 0}, "mean_difference": -0.025, "mean_absolute_difference_as_percent_of_the_mean_size": 12.5, "mean_absolute_difference_in_changes_between_members_as_percent_of_their_mean_size": 12.5}, "PBEsol against r²SCAN": {"on_each_member's_sign": {"agree": 2, "disagree": 0}, "on_each_pair's_order": {"agree": 1, "disagree": 0}, "mean_difference": 0.025, "mean_absolute_difference_as_percent_of_the_mean_size": 12.5, "mean_absolute_difference_in_changes_between_members_as_percent_of_their_mean_size": 12.5}}}]}